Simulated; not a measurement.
{"formula": "CaNbNi10", "space_group": "Pmmm", "property": "plasma frequency and Fermi velocity", "method": {"name": "r²SCAN", "program": "The DFT code and BoltzTraP2 26.3.1", "known_error": "In our tests on 28 metals, its plasma frequencies missed the measured ones by 13% in the median and were mostly too high, most of all in the magnets Fe and FeSn, at 1.7 and 2.6 times the measured."}, "notes": ["BoltzTraP2 interpolated the bands from 1573 irreducible k-points. The sums over the Fermi surface are at 300 K, without spin–orbit coupling. The plasma frequency is Drude's, unscreened. All electrons are taken to have one mean free path λ, which isn't calculated. Correlations that make electrons heavier are left out.", "These are the figures of the magnetic order that is given, and can change much with that order.", "The remaining notes are on the crystal's structure and ground state.", "r²SCAN can give a metal moments that are too large, or that the real one lacks, and can choose the wrong order."], "structure": {"cell": {"a": 3.913, "b": 4.732, "c": 8.212}, "sites": [["Ca", "1a", 0, 0, 0], ["Nb", "1g", 0, 0.5, 0.5], ["Ni", "1d", 0.5, 0, 0.5], ["Ni", "1f", 0.5, 0.5, 0], ["Ni", "2q", 0, 0, 0.344], ["Ni", "2r", 0, 0.5, 0.1831], ["Ni", "4v", 0.5, 0.2572, 0.2621]], "relaxed_in": "r²SCAN", "starting_structure": "a calculated one from the Alexandria database"}, "values": {"plasma_frequency_eV": 3.41, "rms_fermi_velocity_1e5_m_per_s": 2.69, "resistivity_times_mean_free_path_1e-16_ohm_m2": 12.8, "lowest_plasma_frequency_eV": 2.74, "highest_plasma_frequency_eV": 3.99, "resistivity_times_mean_free_path_along_best_axis_1e-16_ohm_m2": 9.4, "resistivity_times_mean_free_path_along_worst_axis_1e-16_ohm_m2": 18.9, "spin_polarisation_of_current_percent": 4}, "ground_state": {"method": "r²SCAN", "program": "dft", "energy_above_hull_meV_per_atom": 89, "magnetic_order": "ferromagnetic"}, "notes_on_the_results": {"notes": ["The plasma frequency is 3.99 eV along a, 3.38 along b and 2.74 along c, with a root mean square of 3.41.", "The resistivity times λ is 9.40 × 10⁻¹⁶ Ω m² along a, 13.4 along b and 18.9 along c, with a harmonic mean of 12.8.", "The mean plasma frequency is 2.45 eV for the majority spin and 2.37 eV for the minority spin, which add in squares. In these sums the two spins have 0.22 and 0.57 states per eV and atom, with root-mean-square velocities of 3.68 and 2.19 × 10⁵ m/s. With one relaxation time, the current's spin polarisation is 4%, in favour of the majority spin."]}, "run_times": {"this_property": ["r²SCAN single point with band energies, 12 runs (12 atoms, 576 k-points, spin-polarised): from 19 s (bands at 92 k-points) to 2.0 min (bands at 320 k-points) on 16 vCPUs, summing to 9.9 min.", "BoltzTraP2, band interpolation and Boltzmann transport, 4 runs (12 atoms): from 6 s (23 bands, 92 irreducible k-points) to 20 s (24 bands, 1,573 irreducible k-points) on 4 vCPUs (AMD EPYC), summing to 43 s.", "Together these used 2.7 vCPU-hours."]}}